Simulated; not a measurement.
{"formula": "YInO3", "space_group": "P6_3cm", "property": "the electronic and static permittivities, Born charges and optical vibrations at Γ", "method": {"name": "the dielectric response, starting from the crystal as relaxed in BLYP", "program": "our DFT code", "run_in": "BLYP", "as_run": ["Our DFT code calculated the response to a field and the vibrations at Γ by perturbation theory in BLYP, for the relaxed crystal."], "by_quantity": ["birefringence: BLYP, of the electrons alone, at long wavelengths; in size", "refractive index: BLYP, of the electrons alone, at long wavelengths"], "in_general": "Perturbation theory gives the electronic permittivity and, except in most magnets, the Born charges. Where it can't take the ground state's functional, another stands in. Harmonic vibrations give the ions' part. Against measurements, r²SCAN's electronic permittivity was typically 5% off (HSE06's 2%), at worst 31% high or 66% low, and the top frequency 3%. Across 120 crystals, r²SCAN's static permittivity was typically 4% off below 20, and 21% above. Our DFT code gives the electrons' response and force constants. A repeat uses VASP. Our own scripts take slopes where runs give only forces or Berry phases, impose symmetry and sum rules, find the modes, and apply Gonze and Lee's formulas."}, "notes": ["Our DFT code calculated the response to a field and the vibrations at Γ by perturbation theory in BLYP, for the relaxed crystal."], "structure": {"cell": {"a": 6.409, "c": 12.482}, "sites": [["Y", "2a", 0, 0, 0], ["Y", "4b", "1/3", "2/3", 0.0342], ["In", "6c", 0.3335, 0, 0.2692], ["O", "2a", 0, 0, 0.3028], ["O", "4b", "1/3", "2/3", 0.2394], ["O", "6c", 0.3062, 0, 0.0971], ["O", "6c", 0.3625, 0, 0.4391]], "relaxed_in": "BLYP", "starting_structure": "a measured one from the Crystallography Open Database"}, "values": {"electronic_permittivity": 4.43, "static_permittivity": 14.6, "refractive_index": 2.104, "birefringence": 0.061, "lowest_optical_vibration_at_Γ_in_cm⁻¹": 73, "highest_vibration_at_Γ_without_the_longitudinal_shift_in_cm⁻¹": 588, "highest_vibration_at_Γ_with_the_longitudinal_shift_in_cm⁻¹": 595}, "notes_on_the_results": {"notes": ["Electronic permittivity ε∞, with the ions held: 4.34 in the plane of a and b and 4.60 along c, with a mean of 4.43. Well below the gap and above the vibrations, the mean gives a refractive index of 2.104, and the birefringence is 0.061, with the higher index for a field along c.", "Born charges in e, as means over directions, with their range over an element's sites: Y +3.77 to +3.78, In +3.09, O −2.36 to −2.17.", "Static permittivity, with the ions free and the cell held: 14.8 in the plane of a and b and 14.2 along c, with a mean of 14.6. Of the 10.1 that the ions add to the mean, 5.74 comes from the vibration at 257 cm⁻¹ (kinetic energy 82% O and 14% Y) and 1.04 from that at 305 cm⁻¹ (57% O and 38% In). The lowest vibration that adds 0.1 or more is at 106 cm⁻¹ (47% Y and 46% In), and adds 0.11. The polar vibrations' mean frequency, weighted by what each adds and taken over inverse squares, is 250 cm⁻¹.", "Optical vibrations at Γ, without the longitudinal shift, run from 73 to 588 cm⁻¹, and number 87. The lowest one's kinetic energy is 60% In, 29% Y and 11% O, and the highest one's 91% O. With the field that a long polar wave brings, the highest frequency in any direction is 595 cm⁻¹, and that vibration's kinetic energy is 87% O."]}, "run_times": {"this_calculation": ["Our DFT code, BLYP DFPT Γ-point phonons, permittivity and Born charges with their ground state (30 atoms, 75 k-points, further k-points of its own for the field's response): 4.3 min on 16 vCPUs (Intel Xeon)."]}}